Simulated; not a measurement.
{"formula": "CoCN2", "space_group": "P6_3/mmc", "property": "magnetic ground state among collinear orders", "method": {"name": "r²SCAN", "program": "dft", "known_error": "On insulators without a U in our tests, it told rightly whether a magnet has a net moment or is an antiferromagnet in 124 of 135, missed measured ordered moments by 0.4 μB on average, and gave an order to 9 of 22 that really have none. Its competing phases and elements may have used one too. Put on one zero, their energies agreed within 0.13 meV per atom in nine of ten, but about one magnetic run in fifty ended in another state."}, "notes": ["The moments are spins alone, and a site's is that within a sphere whose radius is about 0.4 of its atom's shortest bond.", "r²SCAN puts the magnetic metals Cr, Fe and Co too low in energy beside many of their compounds, so this crystal's energy above the hull may be too high."], "caution": "Some of these results are doubtful; see the notes after them.", "structure": {"cell": {"a": 3.171, "c": 9.345}, "sites": [["Co", "2a", 0, 0, 0], ["C", "2c", "1/3", "2/3", 0.25], ["N", "4f", "1/3", "2/3", 0.1187]], "relaxed_in": "r²SCAN", "starting_structure": "a calculated one from the Materials Project"}, "values": {"magnetic_order": "antiferromagnetic", "kind_of_order_is_decided_in_this_method": true, "net_moment_μB_per_formula_unit": 0.0, "site_moments_μB": {"Co": [2.47, -2.47]}, "list_of_orders": [{"order": "the ground state's order (spins opposed in none of the Co–Co pairs at 3.18 Å, all at 4.69 Å and none at 5.51 Å)", "energy_meV_per_magnetic_atom": -95}, {"order": "spins opposed in 2/3 of the Co–Co pairs at 3.18 Å, all at 4.69 Å and 2/3 at 5.51 Å", "energy_meV_per_magnetic_atom": -79}, {"order": "spins opposed in 2/3 of the Co–Co pairs at 3.18 Å, all at 4.69 Å and 1/3 at 5.51 Å", "energy_meV_per_magnetic_atom": -76}, {"order": "spins opposed in none of the Co–Co pairs at 3.18 Å, half at 4.69 Å and none at 5.51 Å", "energy_meV_per_magnetic_atom": -51}, {"order": "parallel spins", "energy_meV_per_magnetic_atom": 0}]}, "ground_state": {"method": "r²SCAN", "program": "dft", "energy_above_hull_meV_per_atom": 109}, "notes_on_the_results": {"notes": ["By their coarse meshes of k-points, the list's energies can be several meV off.", "Spins are parallel out to 3.17 Å, and opposed in all of the Co–Co pairs at 4.67 Å and in none at 5.49 Å. The spins form alternating (001) layers, 4.7 Å apart.", "This is the lowest state found from nine collinear starts. The list's distances and energies, per Co, are from rougher runs with fewer k-points, on the structure relaxed from parallel spins. With the two compared states relaxed and with the full k-points, this state lies 98 meV per Co below parallel spins. The list leaves out further states, from −31 up.", "Without a U, the gap in r²SCAN of a compound with moments on an open d shell can be several times too narrow."]}}